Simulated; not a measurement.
{"series": "AlN with n Ca on cation sites and n Ti on cation sites, in a cell of 48 formula units, as a film at -2% strain", "what_changes": "the number n", "about": "These values are gathered from the members' own records, and the series may have further members that aren't given here. A pair of members is compared in the methods that have both. The methods disagree on it if two put it in opposite orders, each by more than any stated margin, and it's otherwise too close to tell if one is within that margin. Signs are counted likewise. A percentage is null where the mean size is within the margin. Agreement between methods doesn't show that they're right.", "quantities": [{"quantity": "the wurtzite phase's gap, in eV", "methods_and_checks": ["DFT, from structures that the learned potential PET-MAD proposed. Each semilocal functional has its own relaxations, and any other method is a single point on those of r²SCAN+rVV10. A film is a bulk cell, strained from its own composition's stress-free wurtzite phase. The gap counts a defect's level. The nearest checks against measurements follow. The HSE06 gap, against AlScN, AlBN, AlYN and ZnMgO films: 12% off on 13 values (mark 10%); the changes are 39% off; 7 of 8 go the right way. This missed our marks."], "members": [{"member": "n = 0 (Al48N48)", "r²SCAN+rVV10": 5.27, "r²SCAN": 5.27, "PBEsol": 4.45, "LDA": 4.77, "HSE06": 6.02, "G₀W₀@r²SCAN": 6.83}, {"member": "n = 4 (Al40Ca4Ti4N48)", "r²SCAN+rVV10": 1.98, "r²SCAN": 1.98, "PBEsol": 1.71, "LDA": 1.7, "HSE06": 2.93}, {"member": "n = 8 (Al32Ca8Ti8N48)", "r²SCAN+rVV10": 1.6, "r²SCAN": 1.6, "PBEsol": 1.36, "LDA": 1.33, "HSE06": 2.46}], "agreement": {"margin": 0.03, "all methods": {"on_each_member's_sign": {"agree": 3, "disagree": 0}, "on_each_pair's_order": {"agree": 3, "disagree": 0}}, "r²SCAN against r²SCAN+rVV10": {"on_each_member's_sign": {"agree": 3, "disagree": 0}, "on_each_pair's_order": {"agree": 3, "disagree": 0}, "mean_difference": 0.0, "mean_absolute_difference_as_percent_of_the_mean_size": 0.0, "mean_absolute_difference_in_changes_between_members_as_percent_of_their_mean_size": 0.0}, "PBEsol against r²SCAN+rVV10": {"on_each_member's_sign": {"agree": 3, "disagree": 0}, "on_each_pair's_order": {"agree": 3, "disagree": 0}, "mean_difference": -0.443, "mean_absolute_difference_as_percent_of_the_mean_size": 15.0, "mean_absolute_difference_in_changes_between_members_as_percent_of_their_mean_size": 15.8}, "LDA against r²SCAN+rVV10": {"on_each_member's_sign": {"agree": 3, "disagree": 0}, "on_each_pair's_order": {"agree": 3, "disagree": 0}, "mean_difference": -0.35, "mean_absolute_difference_as_percent_of_the_mean_size": 11.9, "mean_absolute_difference_in_changes_between_members_as_percent_of_their_mean_size": 6.3}, "HSE06 against r²SCAN+rVV10": {"on_each_member's_sign": {"agree": 3, "disagree": 0}, "on_each_pair's_order": {"agree": 3, "disagree": 0}, "mean_difference": 0.853, "mean_absolute_difference_as_percent_of_the_mean_size": 28.9, "mean_absolute_difference_in_changes_between_members_as_percent_of_their_mean_size": 5.4}}}, {"quantity": "the barrier to uniform reversal by the layered hexagonal structure, in meV per formula unit", "methods_and_checks": ["DFT, from structures that the learned potential PET-MAD proposed. Each semilocal functional has its own relaxations, and any other method is a single point on those of r²SCAN+rVV10. A film is a bulk cell, strained from its own composition's stress-free wurtzite phase. A barrier is its top over the starting state, so it leaves out the larger climb from any lower structure on the way. Barriers have no measured values. The nearest checks against measurements follow, for r²SCAN+rVV10. The steepest slope of a uniform reversal's energy against its polarisation, in stress-free cells, against alloy films' coercive fields: 4.0 times as large on 9 values (mark 50%). This missed our marks. In clamped AlScN it's 6 times. Films switch by nuclei and moving walls. That slope's relative changes, against those of coercive fields: the changes are 39% off; 12 of 14 go the right way. This met our marks."], "members": [{"member": "n = 0 (Al48N48)", "r²SCAN+rVV10": 609.6, "r²SCAN": 611.4, "PBEsol": 567.5, "LDA": 583.8, "HSE06": 603.5, "RPA@r²SCAN": 605.1}, {"member": "n = 4 (Al40Ca4Ti4N48)", "r²SCAN+rVV10": 525.8, "r²SCAN": 528.4, "PBEsol": 477.6, "LDA": 486.5, "HSE06": 520.4}, {"member": "n = 8 (Al32Ca8Ti8N48)", "r²SCAN+rVV10": 479.7, "r²SCAN": 485.9, "PBEsol": 430.3, "LDA": 432.1, "HSE06": 479.6}], "agreement": {"margin": 2.0, "all methods": {"on_each_member's_sign": {"agree": 3, "disagree": 0}, "on_each_pair's_order": {"agree": 3, "disagree": 0}}, "r²SCAN against r²SCAN+rVV10": {"on_each_member's_sign": {"agree": 3, "disagree": 0}, "on_each_pair's_order": {"agree": 3, "disagree": 0}, "mean_difference": 3.53, "mean_absolute_difference_as_percent_of_the_mean_size": 0.7, "mean_absolute_difference_in_changes_between_members_as_percent_of_their_mean_size": 3.4}, "PBEsol against r²SCAN+rVV10": {"on_each_member's_sign": {"agree": 3, "disagree": 0}, "on_each_pair's_order": {"agree": 3, "disagree": 0}, "mean_difference": -46.6, "mean_absolute_difference_as_percent_of_the_mean_size": 8.6, "mean_absolute_difference_in_changes_between_members_as_percent_of_their_mean_size": 5.6}, "LDA against r²SCAN+rVV10": {"on_each_member's_sign": {"agree": 3, "disagree": 0}, "on_each_pair's_order": {"agree": 3, "disagree": 0}, "mean_difference": -37.6, "mean_absolute_difference_as_percent_of_the_mean_size": 7.0, "mean_absolute_difference_in_changes_between_members_as_percent_of_their_mean_size": 16.8}, "HSE06 against r²SCAN+rVV10": {"on_each_member's_sign": {"agree": 3, "disagree": 0}, "on_each_pair's_order": {"agree": 3, "disagree": 0}, "mean_difference": -3.87, "mean_absolute_difference_as_percent_of_the_mean_size": 0.7, "mean_absolute_difference_in_changes_between_members_as_percent_of_their_mean_size": 4.6}}}, {"quantity": "the barrier on the lowest free path found, in meV per formula unit", "methods_and_checks": ["DFT, from structures that the learned potential PET-MAD proposed. Each semilocal functional has its own relaxations, and any other method is a single point on those of r²SCAN+rVV10. A film is a bulk cell, strained from its own composition's stress-free wurtzite phase. A barrier is its top over the starting state, so it leaves out the larger climb from any lower structure on the way. On a free path the rows of atoms needn't reverse in step, so its barrier depends on the cell's size. The main method is r²SCAN+rVV10. The other methods have only the saddle that is highest in the main one. Barriers have no measured values. The nearest checks against measurements follow, for r²SCAN+rVV10. The steepest slope of a uniform reversal's energy against its polarisation, in stress-free cells, against alloy films' coercive fields: 4.0 times as large on 9 values (mark 50%). This missed our marks. In clamped AlScN it's 6 times. Films switch by nuclei and moving walls. That slope's relative changes, against those of coercive fields: the changes are 39% off; 12 of 14 go the right way. This met our marks."], "members": [{"member": "n = 0 (Al48N48)", "r²SCAN+rVV10": 106.1, "r²SCAN": 101.7, "PBEsol": 104.1, "LDA": 108.2, "HSE06": 102.7}, {"member": "n = 4 (Al40Ca4Ti4N48)", "r²SCAN+rVV10": 89.2, "r²SCAN": 84.7, "PBEsol": 85.9, "LDA": 89.9, "HSE06": 84.1}, {"member": "n = 8 (Al32Ca8Ti8N48)", "r²SCAN+rVV10": 62.3, "r²SCAN": 58.9, "PBEsol": 61.5, "LDA": 63.4, "HSE06": 58.1}], "agreement": {"margin": 2.0, "all methods": {"on_each_member's_sign": {"agree": 3, "disagree": 0}, "on_each_pair's_order": {"agree": 3, "disagree": 0}}, "r²SCAN against r²SCAN+rVV10": {"on_each_member's_sign": {"agree": 3, "disagree": 0}, "on_each_pair's_order": {"agree": 3, "disagree": 0}, "mean_difference": -4.1, "mean_absolute_difference_as_percent_of_the_mean_size": 4.8, "mean_absolute_difference_in_changes_between_members_as_percent_of_their_mean_size": 2.5}, "PBEsol against r²SCAN+rVV10": {"on_each_member's_sign": {"agree": 3, "disagree": 0}, "on_each_pair's_order": {"agree": 3, "disagree": 0}, "mean_difference": -2.03, "mean_absolute_difference_as_percent_of_the_mean_size": 2.4, "mean_absolute_difference_in_changes_between_members_as_percent_of_their_mean_size": 5.7}, "LDA against r²SCAN+rVV10": {"on_each_member's_sign": {"agree": 3, "disagree": 0}, "on_each_pair's_order": {"agree": 3, "disagree": 0}, "mean_difference": 1.3, "mean_absolute_difference_as_percent_of_the_mean_size": 1.5, "mean_absolute_difference_in_changes_between_members_as_percent_of_their_mean_size": 3.2}, "HSE06 against r²SCAN+rVV10": {"on_each_member's_sign": {"agree": 3, "disagree": 0}, "on_each_pair's_order": {"agree": 3, "disagree": 0}, "mean_difference": -4.23, "mean_absolute_difference_as_percent_of_the_mean_size": 4.9, "mean_absolute_difference_in_changes_between_members_as_percent_of_their_mean_size": 3.9}}}, {"quantity": "the polarisation that reverses by the layered hexagonal structure, in μC/cm²", "methods_and_checks": ["DFT, from structures that the learned potential PET-MAD proposed. Each semilocal functional has its own relaxations, and any other method is a single point on those of r²SCAN+rVV10. A film is a bulk cell, strained from its own composition's stress-free wurtzite phase. The nearest checks against measurements follow, for r²SCAN+rVV10. The polarisation, against the remanent one of AlScN, AlBN, AlYN, AlGdN, GaScN and ZnMgO films: 7% off on 15 values (mark 10%); the changes are 37% off; 6 of 6 go the right way. This met our marks."], "members": [{"member": "n = 0 (Al48N48)", "r²SCAN+rVV10": 144.7, "r²SCAN": 144.4, "PBEsol": 143.8, "LDA": 146.3}, {"member": "n = 4 (Al40Ca4Ti4N48)", "r²SCAN+rVV10": 136.8, "r²SCAN": 136.5, "PBEsol": 136.0, "LDA": 138.1}, {"member": "n = 8 (Al32Ca8Ti8N48)", "r²SCAN+rVV10": 129.1, "r²SCAN": 128.7, "PBEsol": 128.4, "LDA": 130.2}], "agreement": {"margin": 0.3, "all methods": {"on_each_member's_sign": {"agree": 3, "disagree": 0}, "on_each_pair's_order": {"agree": 3, "disagree": 0}}, "r²SCAN against r²SCAN+rVV10": {"on_each_member's_sign": {"agree": 3, "disagree": 0}, "on_each_pair's_order": {"agree": 3, "disagree": 0}, "mean_difference": -0.333, "mean_absolute_difference_as_percent_of_the_mean_size": 0.2, "mean_absolute_difference_in_changes_between_members_as_percent_of_their_mean_size": 0.6}, "PBEsol against r²SCAN+rVV10": {"on_each_member's_sign": {"agree": 3, "disagree": 0}, "on_each_pair's_order": {"agree": 3, "disagree": 0}, "mean_difference": -0.8, "mean_absolute_difference_as_percent_of_the_mean_size": 0.6, "mean_absolute_difference_in_changes_between_members_as_percent_of_their_mean_size": 1.3}, "LDA against r²SCAN+rVV10": {"on_each_member's_sign": {"agree": 3, "disagree": 0}, "on_each_pair's_order": {"agree": 3, "disagree": 0}, "mean_difference": 1.33, "mean_absolute_difference_as_percent_of_the_mean_size": 1.0, "mean_absolute_difference_in_changes_between_members_as_percent_of_their_mean_size": 3.2}}}]}